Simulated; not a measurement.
{"formula": "Ba3YSb3", "space_group": "C2/c", "property": "band gap under pressure", "method": {"name": "r²SCAN+rVV10, from cells of slightly less and more volume with the shape and atoms relaxed, at 0 K", "program": "dft", "known_error": "In our tests of r²SCAN on nine mostly stiff crystals without moments, the gap's dE/d ln V was on average 1.0 eV from the measured one and its dE/dP 7 meV per GPa, though a soft crystal's error per GPa can be many times that."}, "notes": ["The slopes leave out spin–orbit coupling, which can change them.", "The remaining notes are on the crystal's structure and ground state.", "Without spin–orbit coupling, a narrow gap in r²SCAN+rVV10 of a compound of Sb, Te, Hg or Tl can be too wide as well as too narrow."], "caution": "Some of these results are doubtful; see the notes after them.", "structure": {"cell": {"a": 10.601, "b": 13.646, "c": 8.612, "beta": 119.89}, "sites": [["Ba", "4a", 0, 0, 0], ["Ba", "8f", 0.1668, 0.2925, 0.1966], ["Y", "4e", 0, 0.5591, 0.25], ["Sb", "4e", 0, 0.7873, 0.25], ["Sb", "8f", 0.2017, 0.4312, 0.5707]], "relaxed_in": "r²SCAN+rVV10", "starting_structure": "a guess, made by putting other elements into another crystal's structure, and relaxing or resizing it with learned potentials"}, "values": {"gap_slope_with_pressure_meV_per_GPa": -27.3, "gap_slope_with_log_volume_eV": 0.95, "least_direct_gap_slope_with_log_volume_eV": 1.49, "hydrostatic_bulk_modulus_GPa": 35.0}, "ground_state": {"method": "r²SCAN+rVV10", "program": "dft", "energy_above_hull_meV_per_atom": 0, "band_gap_eV": 0.52, "band_gap_with_spin_orbit_eV": 0.48, "magnetic_order": "none"}, "notes_on_the_results": {"notes": ["With 2% less and more volume (steps of 0.02 in ln V), and the shape and atoms relaxed, the pressure changes by +0.73 and −0.67 GPa, which is a bulk modulus of 35.0 GPa. Each 1% of volume changes a by 0.42%, b by 0.33% and c by 0.24%, and the angles too.", "The r²SCAN+rVV10 gap changes by −20 meV when squeezed and by +18 meV when stretched, so dE/d ln V is 0.95 eV and dE/dP is −27.3 meV per GPa.", "The least direct gap changes by −32 meV when squeezed and by +28 meV when stretched, so its dE/d ln V is 1.49 eV and its dE/dP is −42.7 meV per GPa.", "A slope of under 1 eV in the volume is within the method's error, so even its sign is unsure."]}, "run_times": {"this_property": ["r²SCAN+rVV10 relaxation in a fixed cell, 7 runs (14 atoms, 80 k-points): from 12 s (1 step) to 29 s (3 steps) on 16 vCPUs (AMD EPYC), summing to 2.3 min.", "r²SCAN+rVV10 single point with band energies, 3 runs (14 atoms, 45 k-points, bands at 35 k-points): 14 to 15 s each on 16 vCPUs (AMD EPYC), summing to 44 s.", "Together these used 49 vCPU-minutes."]}}